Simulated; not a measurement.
{"formula": "LuCu2O4", "space_group": "C2/c", "property": "refractive index and optical absorption", "method": {"name": "r²SCAN by independent particles, moved to HSE06's gap, without excitons, local fields, phonons or spin–orbit coupling", "program": "dft", "known_error": "We have no test on magnets, and in our tests on 54 other crystals with direct gaps over 1.2 eV, it missed the refractive index measured below the gap by 3% on average."}, "notes": ["r²SCAN puts lutetium's filled 4f level too high, so it may form the valence top here or mix into it, where a real crystal's doesn't.", "HSE06 can hold up moments and open a false gap in a compound of more than divalent copper that is really a metal.", "The onsets share the error of HSE06's gap. In our tests on nine magnetic oxides of copper, HSE06's gap was always wider than the measured one, by 1.4 eV on average.", "Coordinates of k are in the reciprocal axes of the conventional cell.", "The remaining notes are on the crystal's structure and ground state.", "r²SCAN can choose the wrong magnetic order, or give one to a crystal that really has none."], "caution": "Some of these results are doubtful; see the notes after them.", "structure": {"cell": {"a": 7.744, "b": 9.488, "c": 5.533, "beta": 133.65}, "sites": [["Lu", "4e", 0, 0.3752, 0.25], ["Cu", "4a", 0, 0, 0], ["Cu", "4c", 0.25, 0.25, 0], ["O", "8f", 0.1561, 0.1793, 0.2026], ["O", "8f", 0.2055, 0.4259, 0.0966]], "relaxed_in": "r²SCAN", "starting_structure": "a guess, made by putting other elements into another crystal's structure, and relaxing or resizing it with learned potentials"}, "values": {"refractive_index_at_long_wavelengths": 2.64, "electronic_permittivity": 6.97, "refractive_index_at_589_nm": 3.71, "refractive_index_at_589_nm_by_polarisation": {"at 61° from c": 3.25, "at 17° from a": 3.83, "along b": 4.02}, "birefringence_at_long_wavelengths": 0.594, "birefringence_at_589_nm": 0.77, "abbe_number": null, "onset_of_direct_absorption_at_1_per_μm_eV": 1.88, "onset_above_band_gap_eV": 0.05, "onset_of_direct_absorption_at_10_per_μm_eV": 1.93, "direct_absorption_at_589_nm_per_μm": 18, "efficiency_of_an_ideal_solar_cell_0.5_μm_thick_by_direct_absorption_percent": 21.3}, "ground_state": {"method": "r²SCAN", "program": "dft", "energy_above_hull_meV_per_atom": 0, "magnetic_order": "antiferromagnetic"}, "notes_on_the_results": {"notes": ["Every transition is moved up by 1.44 eV, which makes the least direct gap 1.88 eV, as in HSE06. The band gap in HSE06 is 1.83 eV, and without phonons nothing is absorbed between the two.", "The transition across r²SCAN's least direct gap, at a point near k = (0.11, 1, 0.05), is weak: its Kane energy 2|p|²/m is 0.13 eV, as a mean over polarisations. No transition at that point up to 3.0 eV higher has a mean Kane energy of 1 eV. But absorption is strong just above that gap, so the transition across the least direct gap doesn't describe the edge.", "Some polarisation reaches 1 per μm at 1.88 eV, and at 1.97 eV all of them do, a spread of 0.09 eV.", "Up to 9 eV, the mean ε₂, smoothed, has peaks of 7.7 at 2.2 eV, 7.5 at 4.0 eV and 2.3 at 6.4 eV.", "Light of 589 nm lies above the direct gap, so the index there is the real part of a complex one, which we haven't tested and which can change fast with the wavelength. The mean index doesn't rise from 656 nm to 486, where it is 3.58 and 1.88, so it has no Abbe number.", "Sunlight (AM1.5G) offers 18.8 mA/cm² above the band gap of 1.83 eV, of which a film 500 nm thick on a mirror, with no reflection at its front, absorbs 15.1. With only the radiative loss of a perfect absorber with that gap, a film's efficiency would be 21.3%. That is as uncertain as the absorption near the edge.", "The shift exceeds the gap that it corrects, so the strength of the absorption near the edge is uncertain. Where that absorption is strong, the index is uncertain too, even at long wavelengths. In a magnet one shift for all transitions is crude, and those within an ion's own shell, which colour many such crystals, are missing.", "The remaining notes are on the crystal's structure and ground state.", "Without a U, the gap in r²SCAN of a compound with moments on an open d shell can be several times too narrow."]}, "run_times": {"this_property": ["HSE06 single point with band energies (14 atoms, 60 k-points, bands at 6 k-points, spin-polarised): 4.0 min on 16 vCPUs (AMD EPYC).", "r²SCAN single point with independent-particle optics, 2 runs (14 atoms, 245 k-points, spin-polarised): 85 s (1 k-point for the optics, 27 empty bands) and 13 min (46 empty bands) on 16 vCPUs.", "Together these used 5.0 vCPU-hours."]}}